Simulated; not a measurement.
{"series": "Monolayers of SnS's type, with X and Se above, Pb and Se below", "what_changes": "the element X", "about": "These values are gathered from the members' own records, and the series may have further members that aren't given here. A pair of members is compared in the methods that have both. The methods disagree on it if two put it in opposite orders, each by more than any stated margin, and it's otherwise too close to tell if one is within that margin. Signs are counted likewise. A percentage is null where the mean size is within the margin. Agreement between methods doesn't show that they're right.", "quantities": [{"quantity": "the size of the polarisation along x, in pC/m", "methods_and_checks": ["Plane-wave PAW DFT in VASP, for free-standing layers with static nuclei, each in its method's own structure. Any values in HSE06 or the RPA are instead single points on the r²SCAN+rVV10 structures. Each layer's type of structure is assumed, and it may never have been made in that form. The layer has two puckered planes, in a rectangular cell of 4 atoms. Its polar shift is the metals' along x (armchair), against the chalcogens that they face across the layer. The barrier is the top of the path over the polar form, with that form's lattice held. A free lattice could instead turn its polar axis by way of the form with the shift along the diagonal, which lies far lower. Polarisations, energies and gaps weren't checked against measurements. r²SCAN+rVV10's polar displacements are 21% off those measured in bulk crystals."], "members": [{"member": "PbGeSe₂ (Ge and Se above, Pb and Se below)", "note": "In r²SCAN+rVV10 another form lies lower.", "r²SCAN+rVV10": 304.0, "r²SCAN": 324.0, "PBEsol": 239.0, "LDA": 238.0, "HSE06": 300.0}, {"member": "PbSe", "r²SCAN+rVV10": 0.0, "r²SCAN": 0.0, "PBEsol": 0.0, "LDA": 0.0}, {"member": "PbSnSe₂ (Sn and Se above, Pb and Se below)", "note": "In PBEsol its energies are single points with 20×20 k-points, which is finer than in most cases.", "r²SCAN+rVV10": 187.0, "r²SCAN": 221.0, "PBEsol": 59.0, "HSE06": 184.0, "LDA": 0.0}], "agreement": {"margin": 2.0, "all methods": {"on_each_member's_sign": {"agree": 1, "disagree": 0, "too_close_to_tell": 2}, "on_each_pair's_order": {"agree": 2, "disagree": 0, "too_close_to_tell": 1}}, "r²SCAN against r²SCAN+rVV10": {"on_each_member's_sign": {"agree": 2, "disagree": 0, "too_close_to_tell": 1}, "on_each_pair's_order": {"agree": 3, "disagree": 0}, "mean_difference": 18.0, "mean_absolute_difference_as_percent_of_the_mean_size": 11.0, "mean_absolute_difference_in_changes_between_members_as_percent_of_their_mean_size": 11.2}, "PBEsol against r²SCAN+rVV10": {"on_each_member's_sign": {"agree": 2, "disagree": 0, "too_close_to_tell": 1}, "on_each_pair's_order": {"agree": 3, "disagree": 0}, "mean_difference": -64.3, "mean_absolute_difference_as_percent_of_the_mean_size": 39.3, "mean_absolute_difference_in_changes_between_members_as_percent_of_their_mean_size": 42.1}, "LDA against r²SCAN+rVV10": {"on_each_member's_sign": {"agree": 1, "disagree": 0, "too_close_to_tell": 2}, "on_each_pair's_order": {"agree": 2, "disagree": 0, "too_close_to_tell": 1}, "mean_difference": -84.3, "mean_absolute_difference_as_percent_of_the_mean_size": 51.5, "mean_absolute_difference_in_changes_between_members_as_percent_of_their_mean_size": 61.5}, "HSE06 against r²SCAN+rVV10": {"on_each_member's_sign": {"agree": 2, "disagree": 0}, "on_each_pair's_order": {"agree": 1, "disagree": 0}, "mean_difference": -3.5, "mean_absolute_difference_as_percent_of_the_mean_size": 1.4, "mean_absolute_difference_in_changes_between_members_as_percent_of_their_mean_size": 0.9}}}, {"quantity": "the barrier to uniform reversal with the lattice held, in meV per cell", "methods_and_checks": ["Plane-wave PAW DFT in VASP, for free-standing layers with static nuclei, each in its method's own structure. Any values in HSE06 or the RPA are instead single points on the r²SCAN+rVV10 structures. Each layer's type of structure is assumed, and it may never have been made in that form. The layer has two puckered planes, in a rectangular cell of 4 atoms. Its polar shift is the metals' along x (armchair), against the chalcogens that they face across the layer. The barrier is the top of the path over the polar form, with that form's lattice held. A free lattice could instead turn its polar axis by way of the form with the shift along the diagonal, which lies far lower. Polarisations, energies and gaps weren't checked against measurements. r²SCAN+rVV10's polar displacements are 21% off those measured in bulk crystals."], "members": [{"member": "PbGeSe₂ (Ge and Se above, Pb and Se below)", "note": "In r²SCAN+rVV10 another form lies lower.", "r²SCAN+rVV10": 152.78, "r²SCAN": 194.05, "PBEsol": 54.48, "LDA": 46.91, "HSE06": 150.74}, {"member": "PbSnSe₂ (Sn and Se above, Pb and Se below)", "note": "In PBEsol its energies are single points with 20×20 k-points, which is finer than in most cases.", "r²SCAN+rVV10": 13.5, "r²SCAN": 27.07, "PBEsol": 0.2, "HSE06": 12.73}], "agreement": {"margin": 0.5, "all methods": {"on_each_member's_sign": {"agree": 1, "disagree": 0, "too_close_to_tell": 1}, "on_each_pair's_order": {"agree": 1, "disagree": 0}}, "r²SCAN against r²SCAN+rVV10": {"on_each_member's_sign": {"agree": 2, "disagree": 0}, "on_each_pair's_order": {"agree": 1, "disagree": 0}, "mean_difference": 27.4, "mean_absolute_difference_as_percent_of_the_mean_size": 33.0, "mean_absolute_difference_in_changes_between_members_as_percent_of_their_mean_size": 19.9}, "PBEsol against r²SCAN+rVV10": {"on_each_member's_sign": {"agree": 1, "disagree": 0, "too_close_to_tell": 1}, "on_each_pair's_order": {"agree": 1, "disagree": 0}, "mean_difference": -55.8, "mean_absolute_difference_as_percent_of_the_mean_size": 67.1, "mean_absolute_difference_in_changes_between_members_as_percent_of_their_mean_size": 61.0}, "HSE06 against r²SCAN+rVV10": {"on_each_member's_sign": {"agree": 2, "disagree": 0}, "on_each_pair's_order": {"agree": 1, "disagree": 0}, "mean_difference": -1.4, "mean_absolute_difference_as_percent_of_the_mean_size": 1.7, "mean_absolute_difference_in_changes_between_members_as_percent_of_their_mean_size": 0.9}}}, {"quantity": "the energy with no polar shift over the polar form's, on that form's lattice, in meV per cell", "methods_and_checks": ["Plane-wave PAW DFT in VASP, for free-standing layers with static nuclei, each in its method's own structure. Any values in HSE06 or the RPA are instead single points on the r²SCAN+rVV10 structures. Each layer's type of structure is assumed, and it may never have been made in that form. The layer has two puckered planes, in a rectangular cell of 4 atoms. Its polar shift is the metals' along x (armchair), against the chalcogens that they face across the layer. The barrier is the top of the path over the polar form, with that form's lattice held. A free lattice could instead turn its polar axis by way of the form with the shift along the diagonal, which lies far lower. Polarisations, energies and gaps weren't checked against measurements. r²SCAN+rVV10's polar displacements are 21% off those measured in bulk crystals."], "members": [{"member": "PbGeSe₂ (Ge and Se above, Pb and Se below)", "note": "In r²SCAN+rVV10 another form lies lower.", "r²SCAN+rVV10": 220.46, "r²SCAN": 269.48, "PBEsol": 94.6, "LDA": 82.32, "HSE06": 211.54}, {"member": "PbSe", "r²SCAN+rVV10": 0.0, "r²SCAN": 0.0, "PBEsol": 0.0, "LDA": 0.0}, {"member": "PbSnSe₂ (Sn and Se above, Pb and Se below)", "note": "In PBEsol its energies are single points with 20×20 k-points, which is finer than in most cases.", "r²SCAN+rVV10": 21.75, "r²SCAN": 39.9, "PBEsol": 0.18, "LDA": 0.01, "HSE06": 20.49}], "agreement": {"margin": 0.5, "all methods": {"on_each_member's_sign": {"agree": 1, "disagree": 0, "too_close_to_tell": 2}, "on_each_pair's_order": {"agree": 2, "disagree": 0, "too_close_to_tell": 1}}, "r²SCAN against r²SCAN+rVV10": {"on_each_member's_sign": {"agree": 2, "disagree": 0, "too_close_to_tell": 1}, "on_each_pair's_order": {"agree": 3, "disagree": 0}, "mean_difference": 22.4, "mean_absolute_difference_as_percent_of_the_mean_size": 27.7, "mean_absolute_difference_in_changes_between_members_as_percent_of_their_mean_size": 22.2}, "PBEsol against r²SCAN+rVV10": {"on_each_member's_sign": {"agree": 1, "disagree": 0, "too_close_to_tell": 2}, "on_each_pair's_order": {"agree": 2, "disagree": 0, "too_close_to_tell": 1}, "mean_difference": -49.1, "mean_absolute_difference_as_percent_of_the_mean_size": 60.9, "mean_absolute_difference_in_changes_between_members_as_percent_of_their_mean_size": 57.1}, "LDA against r²SCAN+rVV10": {"on_each_member's_sign": {"agree": 1, "disagree": 0, "too_close_to_tell": 2}, "on_each_pair's_order": {"agree": 2, "disagree": 0, "too_close_to_tell": 1}, "mean_difference": -53.3, "mean_absolute_difference_as_percent_of_the_mean_size": 66.0, "mean_absolute_difference_in_changes_between_members_as_percent_of_their_mean_size": 62.7}, "HSE06 against r²SCAN+rVV10": {"on_each_member's_sign": {"agree": 2, "disagree": 0}, "on_each_pair's_order": {"agree": 1, "disagree": 0}, "mean_difference": -5.09, "mean_absolute_difference_as_percent_of_the_mean_size": 4.2, "mean_absolute_difference_in_changes_between_members_as_percent_of_their_mean_size": 3.9}}}, {"quantity": "the polar shift along x, in Å", "methods_and_checks": ["Plane-wave PAW DFT in VASP, for free-standing layers with static nuclei, each in its method's own structure. Any values in HSE06 or the RPA are instead single points on the r²SCAN+rVV10 structures. Each layer's type of structure is assumed, and it may never have been made in that form. The layer has two puckered planes, in a rectangular cell of 4 atoms. Its polar shift is the metals' along x (armchair), against the chalcogens that they face across the layer. The barrier is the top of the path over the polar form, with that form's lattice held. A free lattice could instead turn its polar axis by way of the form with the shift along the diagonal, which lies far lower. Polarisations, energies and gaps weren't checked against measurements. r²SCAN+rVV10's polar displacements are 21% off those measured in bulk crystals."], "members": [{"member": "PbGeSe₂ (Ge and Se above, Pb and Se below)", "note": "In r²SCAN+rVV10 another form lies lower.", "r²SCAN+rVV10": 0.379, "r²SCAN": 0.422, "PBEsol": 0.278, "LDA": 0.263}, {"member": "PbSe", "r²SCAN+rVV10": -0.001, "r²SCAN": -0.003, "PBEsol": 0.0, "LDA": 0.0}, {"member": "PbSnSe₂ (Sn and Se above, Pb and Se below)", "note": "In PBEsol its energies are single points with 20×20 k-points, which is finer than in most cases.", "r²SCAN+rVV10": 0.22, "r²SCAN": 0.275, "PBEsol": 0.062}], "agreement": {"margin": 0.01, "all methods": {"on_each_member's_sign": {"agree": 2, "disagree": 0, "too_close_to_tell": 1}, "on_each_pair's_order": {"agree": 3, "disagree": 0}}, "r²SCAN against r²SCAN+rVV10": {"on_each_member's_sign": {"agree": 2, "disagree": 0, "too_close_to_tell": 1}, "on_each_pair's_order": {"agree": 3, "disagree": 0}, "mean_difference": 0.032, "mean_absolute_difference_as_percent_of_the_mean_size": 16.7, "mean_absolute_difference_in_changes_between_members_as_percent_of_their_mean_size": 15.0}, "PBEsol against r²SCAN+rVV10": {"on_each_member's_sign": {"agree": 2, "disagree": 0, "too_close_to_tell": 1}, "on_each_pair's_order": {"agree": 3, "disagree": 0}, "mean_difference": -0.086, "mean_absolute_difference_as_percent_of_the_mean_size": 43.3, "mean_absolute_difference_in_changes_between_members_as_percent_of_their_mean_size": 41.8}, "LDA against r²SCAN+rVV10": {"on_each_member's_sign": {"agree": 1, "disagree": 0, "too_close_to_tell": 1}, "on_each_pair's_order": {"agree": 1, "disagree": 0}, "mean_difference": -0.0575, "mean_absolute_difference_as_percent_of_the_mean_size": 30.8, "mean_absolute_difference_in_changes_between_members_as_percent_of_their_mean_size": 30.8}}}, {"quantity": "the gap, in eV", "methods_and_checks": ["Plane-wave PAW DFT in VASP, for free-standing layers with static nuclei, each in its method's own structure. Any values in HSE06 or the RPA are instead single points on the r²SCAN+rVV10 structures. Each layer's type of structure is assumed, and it may never have been made in that form. The layer has two puckered planes, in a rectangular cell of 4 atoms. Its polar shift is the metals' along x (armchair), against the chalcogens that they face across the layer. The barrier is the top of the path over the polar form, with that form's lattice held. A free lattice could instead turn its polar axis by way of the form with the shift along the diagonal, which lies far lower. Polarisations, energies and gaps weren't checked against measurements. r²SCAN+rVV10's polar displacements are 21% off those measured in bulk crystals."], "members": [{"member": "PbGeSe₂ (Ge and Se above, Pb and Se below)", "note": "In r²SCAN+rVV10 another form lies lower.", "r²SCAN+rVV10": 1.257, "r²SCAN": 1.31, "PBEsol": 0.991, "LDA": 0.948, "HSE06": 1.479}, {"member": "PbSe", "r²SCAN+rVV10": 1.656, "r²SCAN": 1.695, "PBEsol": 1.145, "LDA": 1.056, "HSE06": 1.859}, {"member": "PbSnSe₂ (Sn and Se above, Pb and Se below)", "note": "In PBEsol its energies are single points with 20×20 k-points, which is finer than in most cases.", "r²SCAN+rVV10": 1.359, "r²SCAN": 1.428, "PBEsol": 0.829, "LDA": 0.76, "HSE06": 1.568}], "agreement": {"margin": 0.02, "all methods": {"on_each_member's_sign": {"agree": 3, "disagree": 0}, "on_each_pair's_order": {"agree": 2, "disagree": 1}}, "r²SCAN against r²SCAN+rVV10": {"on_each_member's_sign": {"agree": 3, "disagree": 0}, "on_each_pair's_order": {"agree": 3, "disagree": 0}, "mean_difference": 0.0537, "mean_absolute_difference_as_percent_of_the_mean_size": 3.8, "mean_absolute_difference_in_changes_between_members_as_percent_of_their_mean_size": 7.5}, "PBEsol against r²SCAN+rVV10": {"on_each_member's_sign": {"agree": 3, "disagree": 0}, "on_each_pair's_order": {"agree": 2, "disagree": 1}, "mean_difference": -0.436, "mean_absolute_difference_as_percent_of_the_mean_size": 30.6, "mean_absolute_difference_in_changes_between_members_as_percent_of_their_mean_size": 66.2}, "LDA against r²SCAN+rVV10": {"on_each_member's_sign": {"agree": 3, "disagree": 0}, "on_each_pair's_order": {"agree": 2, "disagree": 1}, "mean_difference": -0.503, "mean_absolute_difference_as_percent_of_the_mean_size": 35.3, "mean_absolute_difference_in_changes_between_members_as_percent_of_their_mean_size": 72.9}, "HSE06 against r²SCAN+rVV10": {"on_each_member's_sign": {"agree": 3, "disagree": 0}, "on_each_pair's_order": {"agree": 3, "disagree": 0}, "mean_difference": 0.211, "mean_absolute_difference_as_percent_of_the_mean_size": 14.8, "mean_absolute_difference_in_changes_between_members_as_percent_of_their_mean_size": 4.8}}}]}